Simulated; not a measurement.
{"formula": "CsLiMoO4", "space_group": "P6_3", "property": "relaxed structure and formation energy", "method": {"name": "r²SCAN", "program": "dft", "known_error": "On oxides and halides in our tests, it missed measured formation enthalpies by 0.07 eV per atom and volumes by 1% on average. Its competing phases and elements may have used any of our builds. Put on one zero, their energies agreed within 0.13 meV per atom in nine of ten, but about one magnetic run in fifty ended in another state."}, "notes": ["A learned potential took the relaxation's first steps, and DFT finished it. No distortion of lower symmetry was looked for, except any that an order of spins or orbitals brings, so the crystal may be unstable against one.", "The hull is built from a list of measured and predicted phases of these elements, in the same method. Most of those were relaxed by a learned potential and then loosely by DFT, which in a few left the potential's cell as it was.", "In our tests the cohesive energies of 22 transition metals missed by 0.4 eV per atom on average, and a compound carries its elements' errors in proportion.", "A label such as O1 counts that element's sites, in the structure's order.", "The formation energy is relative to bcc Cs, bcc Li, bcc Mo and O₂ molecules.", "In a wide-gap oxide of Ti, V, Nb, Ta, Mo or W, the gap in r²SCAN is typically 0 to 15% below the measured edge of absorption, by our tests."], "structure": {"cell": {"a": 5.677, "c": 9.68}, "sites": [["Cs", "2a", 0, 0, 0], ["Li", "2b", "1/3", "2/3", 0.1694], ["Mo", "2b", "1/3", "2/3", 0.785], ["O", "2b", "1/3", "2/3", 0.9677], ["O", "6c", 0.0208, 0.393, 0.7265]], "relaxed_in": "r²SCAN", "before_relaxation": {"source": "a calculated one from the Open Quantum Materials Database", "space_group": "P6_3", "cell": {"a": 5.519, "c": 9.584}, "sites": [["Cs", "2a", 0, 0, 0], ["Li", "2b", "1/3", "2/3", 0.1811], ["Mo", "2b", "1/3", "2/3", 0.7938], ["O", "2b", "1/3", "2/3", 0.9804], ["O", "6c", 0.0185, 0.3679, 0.7357]]}}, "values": {"formation_energy_eV_per_atom": -2.321, "energy_above_hull_meV_per_atom": 8, "cohesive_energy_eV_per_atom": 5.07, "band_gap_eV": 4.99, "gap_is_direct": true, "least_direct_gap_eV": 4.99, "density_g_per_cm3": 3.69, "volume_Å3_per_atom": 19.3, "magnetic_order": "none", "dimensions_of_bonding": 3, "is_polar": true, "nearest_neighbours_Å": {"Mo–O": 1.77, "Li–O": 1.94, "Cs–O": 3.09}, "neighbours": {"Cs": "9 O (3 at 3.09, 3 at 3.29 and 3 at 3.43 Å)", "Li": "4 O (3 at 1.94 and 1 at 1.95 Å) [LiO₄ tetrahedron]", "Mo": "4 O at 1.77 Å [MoO₄ tetrahedron]", "O1": "1 Mo at 1.77 Å, 1 Li at 1.95 Å and 3 Cs at 3.29 Å", "O2": "1 Mo at 1.77 Å, 1 Li at 1.94 Å and 2 Cs at 3.09 and 3.43 Å"}, "shortest_distances_of_other_pairs_Å": {"Li–Mo": 3.46, "Cs–Li": 3.66, "Cs–Mo": 3.88}, "lowest_mixture_of_other_formulas": [{"formula": "Cs2MoO4", "space_group": "Pnma", "share_of_atoms": 0.5, "formation_energy_eV_per_atom": -2.291, "structure_is_from": "the Materials Project"}, {"formula": "Li2MoO4", "space_group": "R-3", "share_of_atoms": 0.5, "formation_energy_eV_per_atom": -2.323, "structure_is_from": "the Materials Project"}], "energy_above_that_mixture_meV_per_atom": -15}, "measured": ["Measured on CsLiMoO4 (F-43m): optical gap 4.2 eV (single crystal, optical absorption edge)."], "notes_on_the_results": {"notes": ["Through its 4 O, Li shares corners with 4 Mo. Through its 4 O, Mo shares corners with 4 Li. That count leaves out Cs.", "The crystal lies 8 meV per atom above another structure of this formula, one from OQMD in space group Cc. That structure has a formation energy of −2.329 eV per atom and 20.4 Å³ per atom, and is listed with 14 atoms in its primitive cell. On its own mesh of k-points, that structure's gap is 5.0 eV in r²SCAN.", "Another structure of this formula, one from the Materials Project in space group F-43m, lies 1 meV per atom below the crystal, which counts as a tie, and its volume is about 9% larger.", "No moments survive from a start with parallel spins.", "The band gap is direct, at M. The valence bands are as high at a point near k = (0, 0, 0.2), to within 0.01 eV. Here k is in the reciprocal axes of the conventional cell."]}, "run_times": {"relaxation_and_ground_state": ["The learned potential PET-MAD, first guess at the structure, which DFT may not use (14 atoms): 14 s on 4 vCPUs (AMD EPYC).", "r²SCAN single point, 2 runs (14 atoms): 16 s (48 k-points, spin-polarised) and 19 s (196 k-points) on 4 vCPUs (Intel Xeon).", "r²SCAN relaxation (14 atoms, 48 k-points, 7 steps): 31 s on 4 vCPUs (Intel Xeon).", "r²SCAN single point with band energies (14 atoms, 48 k-points, bands at 62 k-points): 13 s on 16 vCPUs (Intel Xeon).", "r²SCAN single point with band energies (14 atoms, 48 k-points, bands at 13 k-points): 12 s on 4 vCPUs (Intel Xeon).", "Together these used 9.6 vCPU-minutes."]}}